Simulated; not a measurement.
{"formula": "ZnMn2O4", "space_group": "I4_1/amd", "property": "the electronic and static permittivities, Born charges and optical vibrations at Γ", "method": {"name": "the dielectric response, starting from the crystal as relaxed in PBE+D3", "program": "our DFT code", "run_in": "PBE+D3", "as_run": ["Our DFT code calculated the response to a field and the vibrations at Γ by perturbation theory in PBE+D3, for the relaxed crystal, in its magnetic order and averaged over that order's domains."], "by_quantity": ["birefringence: PBE+D3, of the electrons alone, at long wavelengths; in size", "refractive index: PBE+D3, of the electrons alone, at long wavelengths"], "in_general": "Perturbation theory gives the electronic permittivity and, except in most magnets, the Born charges. Where it can't take the ground state's functional, another stands in. Harmonic vibrations give the ions' part. Against measurements, r²SCAN's electronic permittivity was typically 5% off (HSE06's 2%), at worst 31% high or 66% low, and the top frequency 3%. Across 120 crystals, r²SCAN's static permittivity was typically 4% off below 20, and 21% above. Our DFT code gives the electrons' response and force constants. A repeat uses VASP. Our own scripts take slopes where runs give only forces or Berry phases, impose symmetry and sum rules, find the modes, and apply Gonze and Lee's formulas.", "caveats": ["In our tests r²SCAN's ε∞ was 7% above measurement in GaAs, but 29% in Cu₂O, whose band edge has d states."]}, "notes": ["Our DFT code calculated the response to a field and the vibrations at Γ by perturbation theory in PBE+D3, for the relaxed crystal, in its magnetic order and averaged over that order's domains."], "caution": "Some of these results are doubtful; see the notes after them.", "values": {"electronic_permittivity": 7.11, "static_permittivity": 14.7, "refractive_index": 2.666, "birefringence": 0.115, "lowest_optical_vibration_at_Γ_in_cm⁻¹": 118, "highest_vibration_at_Γ_without_the_longitudinal_shift_in_cm⁻¹": 649, "highest_vibration_at_Γ_with_the_longitudinal_shift_in_cm⁻¹": 669}, "structure": {"origin_choice": 2, "cell": {"a": 5.709, "c": 9.338}, "sites": [["Zn", "4a", 0, 0.75, 0.125], ["Mn", "8d", 0, 0, 0.5], ["O", "16h", 0, 0.0246, 0.2545]], "relaxed_in": "PBE+D3", "starting_structure": "a measured one from the Crystallography Open Database"}, "notes_on_the_results": {"notes": ["Electronic permittivity ε∞, with the ions held: 7.31 in the plane of a and b and 6.70 along c, with a mean of 7.11. Well below the gap and above the vibrations, the mean gives a refractive index of 2.666, and the birefringence is 0.115, with the lower index for a field along c. In PBE+D3, whose gaps are usually too narrow, the least direct gap is only 0.96 eV, so the index and the figures that follow from it may be too large. In our tests r²SCAN's ε∞ was 7% above measurement in GaAs, but 29% in Cu₂O, whose band edge has d states.", "Born charges in e, as means over directions: Zn +2.42, Mn +3.10 (principal values +2.09, +2.32 and +4.90), O −2.16 (principal values −2.70, −2.21 and −1.57).", "Static permittivity, with the ions free and the cell held: 14.5 in the plane of a and b and 15.0 along c, with a mean of 14.7. Of the 7.56 that the ions add to the mean, 3.04 comes from the vibration at 482 cm⁻¹ (kinetic energy 67% O and 33% Mn), 2.32 from that at 252 cm⁻¹ (71% O and 24% Mn) and 0.70 from that at 225 cm⁻¹ (48% O, 33% Mn and 18% Zn). The lowest vibration that adds 0.1 or more is at 118 cm⁻¹ (69% Mn, 17% O and 15% Zn), and adds 0.14. The polar vibrations' mean frequency, weighted by what each adds and taken over inverse squares, is 275 cm⁻¹.", "Optical vibrations at Γ, without the longitudinal shift, run from 118 to 649 cm⁻¹, and number 39. The lowest one's kinetic energy is 69% Mn, 17% O and 15% Zn, and the highest one's 100% O. With the field that a long polar wave brings, the highest frequency in any direction is 669 cm⁻¹, and that vibration's kinetic energy is 70% O and 28% Mn."], "on_the_method": {"caveats": ["In PBE+D3, whose gaps are usually too narrow, the least direct gap is only 0.96 eV, so the index and the figures that follow from it may be too large."]}}, "run_times": {"this_calculation": ["Our DFT code, PBE+D3 DFPT Γ-point phonons, permittivity and Born charges with their ground state (14 atoms, 144 k-points, 288-point k-mesh for the field's response in a reduced basis, spin-polarised): 6.8 min on 16 vCPUs (AMD EPYC)."]}}